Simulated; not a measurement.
{"formula": "Ge3As2Te6", "space_group": "R3m", "property": "Seebeck coefficient against doping and temperature", "of": {"carriers": "electrons"}, "method": {"name": "Boltzmann equation at a constant relaxation time, on r²SCAN's bands with spin–orbit coupling and without rVV10", "program": "The DFT code and BoltzTraP2 26.3.1", "known_error": "In our tests on six undoped semimetals at 300 K, it had the wrong sign in four, and missed the measured coefficients by 9 to 177 μV/K. In later tests with the DFT code on ScAs and WSi₂, whose bands overlap by over 1 eV, it had the right signs, and missed their small coefficients by up to 7 μV/K. Our only test on a doped crystal whose bands overlap by over 0.1 eV in r²SCAN was Cu₃SbSe₄, which is really a semiconductor, and there it missed measured coefficients by up to 340 μV/K. Our checks add no k-points between the lines that a note describes, so a value can occasionally be off by several times what they show, above all where many bands cross near an edge, as in a supercell."}, "notes": ["Each mass is that of one parabolic band with as many electrons and the same conductivity or Seebeck coefficient. Those are of the electrons alone, and count the undoped crystal's own among them.", "The values without an axis are for grains of all orientations side by side.", "While one sign of carrier conducts, the coefficient depends on how the relaxation time changes with energy, and not on its length. The second set of values has scattering in proportion to the density of states, which in doped crystals missed measurements by more, nearly always falling short, and sometimes had the wrong sign. Among undoped semimetals it had the measured sign in CoSi, NbP, NbAs, TaAs and ScAs, but on r²SCAN's bands not in Fe₂VAl.", "Doping only moves the Fermi level in the static crystal's bands, which is crude at 10²¹ per cm³. Phonon drag and polarons are left out, and whether the crystal can be so doped or so heated isn't calculated."], "caution": "Some of these results are doubtful; see the notes after them.", "values": {"net_doping_per_cm3": [1e+18, 1e+19, 1e+20, 1e+21], "seebeck_coefficient_microvolt_per_K": {"300 K": [45, 44, 18, -21], "600 K": [34, 32, 10, -51], "900 K": [22, 21, 8, -61]}, "seebeck_coefficient_with_scattering_by_density_of_states_microvolt_per_K": {"300 K": [19, 19, 17, 38], "600 K": [23, 23, 22, 34], "900 K": [27, 27, 28, 36]}, "seebeck_coefficient_by_axis_microvolt_per_K": {"a": {"300 K": [44, 44, 18, -18], "600 K": [32, 30, 8, -48], "900 K": [19, 18, 5, -58]}, "c": {"300 K": [49, 48, 23, -37], "600 K": [48, 46, 23, -69], "900 K": [40, 39, 24, -75]}}, "conductivity_over_relaxation_time_1e18_per_ohm_m_s": {"300 K": [21, 21, 17, 44], "600 K": [25, 25, 23, 42], "900 K": [30, 30, 29, 40]}, "conductivity_over_relaxation_time_by_axis_1e18_per_ohm_m_s": {"a": {"300 K": [27, 27, 22, 56], "600 K": [32, 32, 30, 54], "900 K": [38, 38, 37, 51]}, "c": {"300 K": [9.8, 9.6, 7.6, 18], "600 K": [12, 12, 11, 18], "900 K": [14, 14, 14, 18]}}, "undoped_seebeck_coefficient_microvolt_per_K": {"300 K": 45, "600 K": 34, "900 K": 22}, "undoped_seebeck_coefficient_with_scattering_by_density_of_states_microvolt_per_K": {"300 K": 19, "600 K": 23, "900 K": 27}, "undoped_seebeck_coefficient_by_axis_microvolt_per_K": {"a": {"300 K": 44, "600 K": 32, "900 K": 19}, "c": {"300 K": 49, "600 K": 48, "900 K": 41}}, "undoped_conductivity_over_relaxation_time_1e18_per_ohm_m_s": {"300 K": 21, "600 K": 25, "900 K": 30}, "undoped_conductivity_over_relaxation_time_by_axis_1e18_per_ohm_m_s": {"a": {"300 K": 27, "600 K": 32, "900 K": 38}, "c": {"300 K": 9.8, "600 K": 12, "900 K": 14}}, "undoped_carriers_of_each_sign_per_cm3": {"300 K": 6.4e+19, "600 K": 1.1e+20, "900 K": 1.9e+20}, "fermi_level_above_the_conduction_band_bottom_eV": {"300 K": [0.07, 0.07, 0.11, 0.32], "600 K": [0.07, 0.07, 0.11, 0.29], "900 K": [0.07, 0.07, 0.09, 0.27]}, "conductivity_mass_in_electron_masses": {"300 K": [0.35, 0.35, 0.38, 0.65], "600 K": [0.4, 0.4, 0.41, 0.68], "900 K": [0.51, 0.51, 0.53, 0.77]}, "seebeck_mass_in_electron_masses": {"300 K": [0.68, 0.69, 0.82, 0.69], "600 K": [0.87, 0.87, 0.91, 0.98], "900 K": [0.96, 0.96, 0.98, 1.1]}, "highest_power_factor_over_relaxation_time_1e10_W_per_m_K2_s": {"300 K": 7.3, "600 K": 11, "900 K": 15}, "doping_at_that_power_factor_per_cm3": {"300 K": 3e+20, "600 K": 9e+20, "900 K": 1e+21}, "seebeck_coefficient_at_that_power_factor_microvolt_per_K": {"300 K": -53, "600 K": -53, "900 K": -61}, "overlap_of_these_bands_eV": 0.15}, "structure": {"cell": {"a": 4.1, "c": 62.439}, "sites": [["Ge", "3a", 0, 0, 0], ["Ge", "3a", 0, 0, 0.0969], ["Ge", "3a", 0, 0, 0.2733], ["As", "3a", 0, 0, 0.5476], ["As", "3a", 0, 0, 0.823], ["Te", "3a", 0, 0, 0.1855], ["Te", "3a", 0, 0, 0.3565], ["Te", "3a", 0, 0, 0.4644], ["Te", "3a", 0, 0, 0.6303], ["Te", "3a", 0, 0, 0.7403], ["Te", "3a", 0, 0, 0.9065]], "relaxed_in": "r²SCAN+rVV10", "starting_structure": "a calculated one from the Alexandria database"}, "ground_state": {"method": "r²SCAN+rVV10", "program": "dft", "energy_above_hull_meV_per_atom": 21, "magnetic_order": "none"}, "notes_on_the_results": {"notes": ["The undoped crystal's own electrons and holes change the coefficient by 10 μV/K or more up to 10²⁰ per cm³ at 300 K, up to 10²⁰ at 600 K and up to 10²¹ at 900 K, and the second set's often at heavier doping and lower temperature too. Those values, of which some even have their sign reversed, hang on the overlap, and on giving electrons and holes the same relaxation time. r²SCAN can close a real gap. HSE06 gives these bands no gap.", "The bands have an overlap of 0.15 eV, against an overlap of 0.27 eV without spin–orbit coupling. A narrow gap or an overlap can change much with the method, and these results with it.", "The sums count the calculated bands' states within 1.2 eV of the band edges, with BoltzTraP2's limit on the Fermi function's argument (fd._FD_XMAX) set to 60. For the second set, our script finds the mean squared velocity at each energy in bins of 0.005 meV, on up to eight randomly shifted k-meshes.", "BoltzTraP2 interpolated the bands from 3,097 k-points that symmetry leaves distinct, and misses further points near the edges by about 1 meV. The crystal's lattice planes lie up to 20.8 Å apart, so each k-point near a band edge was put on a line of 16 across the zone, at right angles to those planes. As a check, the sums were repeated with lines of half as many, and with a Fourier series that is smoother from one line to the next, and on a coarser mesh of the interpolated bands, each time with other random shifts. That changes the given tables of Seebeck coefficients and conductivities by 3% or less, with a coefficient's size taken as at least 86 μV/K and at most 500.", "If the real crystal has a gap, even HSE06 may leave it too narrow or closed, since the structure was relaxed without one, which can move the bonds that set it.", "The undoped values hang on the overlap, and the coefficient above all on the assumption that electrons and holes have the same relaxation time.", "The highest power factor is sought among the dopings of 10¹⁷ to 10²¹ per cm³ that give the coefficient the carriers' own sign, and leave the Fermi level within 0.5 eV of the overlap. At 900 K it is still rising at one of those limits. At 300, 600 and 900 K its coefficient is under 100 μV/K in size, so the carriers' own conduction of heat would leave a poor thermoelectric.", "The remaining notes are on the crystal's structure and ground state.", "Spin–orbit coupling takes the ground state's density of states at the Fermi level from 0.08 to 0.05 per eV per atom."]}, "run_times": {"this_property": ["r²SCAN single point, 2 runs (11 atoms): 10 s (49 k-points) and 27 s (361 k-points) on 4 vCPUs (AMD EPYC).", "r²SCAN single point with band energies, 2 runs (11 atoms, 196 k-points): 11 s (bands at 111 k-points) and 38 s (bands at 267 k-points) on 16 vCPUs (AMD EPYC).", "r²SCAN single point with band energies, 2 runs (11 atoms, 196 k-points): 23 s (bands at 11 k-points) and 28 s (bands at 24 k-points) on 4 vCPUs (AMD EPYC).", "r²SCAN+SOC single point with band energies, 5 runs (11 atoms, 200 k-points): from 38 s (bands at 21 k-points) to 2.2 min (bands at 181 k-points) on 16 vCPUs (AMD EPYC), summing to 7.7 min.", "r²SCAN+SOC single point with band energies, 12 runs (11 atoms, 200 k-points): from 3.0 min to 9.1 min (both of those: bands at 214 k-points) on 16 vCPUs (Intel Xeon), summing to 68 min.", "BoltzTraP2, band interpolation and Boltzmann transport (11 atoms, 20 bands, 3,097 irreducible k-points): 2.6 min on 16 vCPUs (AMD EPYC).", "BoltzTraP2, band interpolation and Boltzmann transport, 3 runs (11 atoms, 20 bands): from 74 s (1,557 irreducible k-points) to 3.9 min (3,097 irreducible k-points) on 4 vCPUs, summing to 8.4 min.", "Together these used 22 vCPU-hours."]}}